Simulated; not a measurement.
{"formula": "BaS", "space_group": "Fm-3m", "property": "the elastic constants, and the bulk, shear and Young's moduli", "method": {"name": "small strains, starting from the crystal as relaxed in r²SCAN", "program": "our DFT code", "run_in": "r²SCAN", "as_run": ["Our DFT code strained the relaxed crystal, in r²SCAN."], "in_general": "The cell is strained slightly along each independent direction, its atoms are relaxed, and the elastic constants are read from the stresses, in the ground state's own method and magnetic order. The moduli are Hill's means for a dense polycrystal at 0 K. They say how a perfect crystal gives at first, and nothing of when it yields or breaks. Our DFT code, VASP or ABINIT gives the forces and stresses, and our own scripts fit the constants to them. Outside our DFT code they also relax the atoms, and they correct VASP's stress for its cutoff."}, "notes": ["Our DFT code strained the relaxed crystal, in r²SCAN."], "structure": {"cell": {"a": 6.425}, "sites": [["Ba", "4a", 0, 0, 0], ["S", "4b", 0.5, 0.5, 0.5]], "relaxed_in": "r²SCAN", "starting_structure": "a measured one from the Crystallography Open Database"}, "values": {"bulk_modulus_in_GPa": 45, "shear_modulus_in_GPa": 26, "Young's_modulus_in_GPa": 65}, "notes_on_the_results": {"notes": ["Elastic constants in GPa (atoms relaxed under strains of about 1%): C₁₁ = 98.5, C₁₂ = 17.6, C₄₄ = 19.1.", "A polycrystal, by Hill's mean: bulk modulus 44.6 GPa, shear modulus 25.9 GPa, Young's modulus 65.1 GPa, Poisson's ratio 0.26."]}, "run_times": {"this_calculation": ["Our DFT code, r²SCAN relaxation in a fixed cell for the elastic constants, 2 runs (2 atoms, 7×7×7 k-mesh, 1 step): 4 s each on 4 vCPUs (Intel Xeon)."]}}